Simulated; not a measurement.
{"formula": "AgMo3O6(PO4)2", "space_group": "P2_1/m", "property": "surface energy and band edges", "of": {"face": "(1 0 0)", "termination": "Ag, with O at 0.36 Å beneath it as cut"}, "method": {"name": "r²SCAN+U (U = 2.7 eV on Mo) on a slab, with HSE06 for the band edges that are marked so", "program": "dft", "known_error": "Magnets with a gap are untested, and on ten faces of other crystals ionisation energies were on average 0.8 eV too low in r²SCAN and 0.4 eV off in HSE06, and up to 1.7 and 1.1 too low. No slab in those tests had a U."}, "notes": ["Those differ slightly, which adds to the error of any difference between the runs, and can by itself fail a check.", "The slab was started in the crystal's magnetic order, and no other was tried at the face.", "The band edges are the crystal's own, and leave out the face's states in the gap.", "The moments are sizes, for each element's outermost atoms, however deep those lie. Each is within a sphere whose radius is about 0.4 of its atom's shortest bond, so a change in that bond at the face changes the value by that alone.", "The cut breaks 5.9 Ag–O (2.72 Å) bonds per nm², besides 5.9 Ag–O (3.00 Å) contacts, for the two new faces together.", "In the slab's middle, the orbitals that have a U started from the crystal's own filling. Near its faces they went on from a thinner slab's, which had started from that too. The free atoms were slightly shaken. The outer ions' other fillings weren't searched, and one may lie lower.", "The slab is bare and stoichiometric. A learned potential (PET-OMat) chose its cut and starting positions, from which r²SCAN+U relaxed it, with its middle held. A reconstruction may have been missed.", "The remaining notes are on the crystal's structure and ground state.", "The gap in r²SCAN+U may be too narrow, but a U on Mo or W can also open a gap in a crystal that is really a metal.", "r²SCAN+U can choose the wrong magnetic order, or give one to a crystal that really has none.", "A U can give moments to a compound with one d electron that really has none, as it does the metal SrVO₃, and VO₂, whose ions really pair."], "caution": "Some of these results are doubtful; see the notes after them.", "values": {"surface_energy_J_per_m2": 0.14, "ionisation_energy_eV": 6.61, "electron_affinity_eV": 4.86, "ionisation_energy_hse06_eV": 6.76, "electron_affinity_hse06_eV": 4.69, "gap_at_face_eV": 1.61, "filled_surface_states_above_valence_top_eV": 0.15, "tensile_surface_stress_averaged_over_directions_N_per_m": -0.2, "outer_atoms_move_out_from_slab_middle_A": {"Ag": -0.58}, "moment_within_spheres_of_topmost_atoms_μB": {"Mo": 0.06}, "their_moment_within_spheres_in_the_crystal_μB": {"Mo": 0.05}}, "structure": {"cell": {"a": 8.147, "b": 6.404, "c": 10.541, "beta": 110.93}, "sites": [["Ag", "2e", -0.016, 0.25, 0.2333], ["Mo", "2e", 0.3292, 0.25, 0.8765], ["Mo", "2e", 0.7485, 0.25, 0.5059], ["Mo", "2e", 0.7647, 0.25, 0.8289], ["P", "2e", 0.3435, 0.25, 0.5607], ["P", "2e", 0.3775, 0.25, 0.1999], ["O", "2e", 0.2747, 0.25, 0.6782], ["O", "2e", 0.4452, 0.25, 0.0814], ["O", "2e", 0.5332, 0.25, 0.3329], ["O", "2e", 0.5443, 0.25, 0.6139], ["O", "2e", 0.5696, 0.25, 0.8836], ["O", "2e", 0.8736, 0.25, 0.7022], ["O", "2e", 0.9026, 0.25, 0.4345], ["O", "2e", 0.9369, 0.25, 0.9756], ["O", "4f", 0.2079, 0.0307, 0.8709], ["O", "4f", 0.2581, 0.06, 0.1906], ["O", "4f", 0.2693, 0.0594, 0.4706]], "relaxed_in": "r²SCAN+U (U = 2.7 eV on Mo)", "starting_structure": "a measured one from the Crystallography Open Database", "slab": {"atoms": 120, "thickness_A": 22.8, "surface_cell": {"a": 6.4, "b": 10.54, "gamma": 90.0}}}, "ground_state": {"method": "r²SCAN+U", "program": "dft", "energy_above_hull_meV_per_atom": 4, "magnetic_order": "ferromagnetic", "kind_of_order_is_decided_in_this_method": false}, "notes_on_the_results": {"notes": ["The face is weakly bound and r²SCAN+U lacks long-range dispersion forces, so its surface energy may be too low.", "In HSE06 the crystal and the slab may have their open shells in different states, so its band edges are less sure.", "The remaining notes are on the crystal's structure and ground state.", "The magnetic order is undecided, since the lowest states are too close to rank with confidence.", "The gap depends on the order: in r²SCAN+U and on the same k-points, another state, with opposed spins and no net moment, has a gap that is 0.16 eV wider."]}, "run_times": {"this_property": ["The learned potential PET-OMat, first guess at the structure, which DFT may not use (40 atoms): 21 s on 4 vCPUs (AMD EPYC).", "The learned potential PET-OMat, screening and relaxations of candidate slabs, 4 runs: from 5.3 min (at most 96 atoms, 1 face) to 20 min (at most 200 atoms, 7 faces) on 16 vCPUs (AMD EPYC), summing to 40 min.", "r²SCAN+U relaxation in a fixed cell, 10 runs (spin-polarised): from 78 s (40 atoms, 32 k-points, 7 steps) to 6.8 min (120 atoms, 6 k-points, cell with vacuum, 9 steps) on 16 vCPUs (AMD EPYC), summing to 34 min.", "r²SCAN+U single point, 13 runs (spin-polarised): from 24 s (40 atoms, 32 k-points) to 3.6 min (120 atoms, 8 k-points, cell with vacuum) on 16 vCPUs (AMD EPYC), summing to 18 min.", "r²SCAN+U single point with band energies, 4 runs (spin-polarised): from 13 s (40 atoms, 18 k-points, bands at 1 k-point) to 6.7 min (120 atoms, 8 k-points, bands at 17 k-points, cell with vacuum) on 16 vCPUs (AMD EPYC), summing to 18 min.", "HSE06 single point with band energies (40 atoms, 18 k-points, bands at 3 k-points, spin-polarised): 77 s on 32 vCPUs (AMD EPYC).", "PBEsol+U single point, 2 runs (40 atoms, 9 k-points, spin-polarised): 16 to 17 s each on 4 vCPUs (AMD EPYC).", "PBEsol+U search for the lowest filling of the orbitals (40 atoms, 9 k-points, spin-polarised, light settings): 85 s on 4 vCPUs (AMD EPYC).", "HSE06 single point with band energies (40 atoms, 18 k-points, bands at 3 k-points, spin-polarised): 6.2 min on 32 vCPUs (AMD EPYC).", "HSE06 single point, 3 runs (80 atoms, 4 k-points, spin-polarised, cell with vacuum): 49 to 78 min each on 32 vCPUs (AMD EPYC), summing to 3.0 h.", "Together these used 129 vCPU-hours.", "These runs were for 4 cuts of its faces together."]}}